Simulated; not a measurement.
{"formula": "YMoN3", "space_group": "Ama2", "property": "refractive index and optical absorption", "method": {"name": "r²SCAN by independent particles, moved to HSE06's gap, without excitons, local fields, phonons or spin–orbit coupling", "program": "dft", "known_error": "In our tests on 54 crystals with direct gaps over 1.2 eV, it missed the refractive index measured below the gap by 3% on average, while Abbe numbers were about a quarter too high, and absorption near the edge was often only half the measured."}, "notes": ["The onsets share the error of HSE06's gap. In our tests on 150 semiconductors to which it gave 1 to 4 eV, HSE06 missed the measured gap by 0.3 eV on average, and was up to about 1 eV too narrow in ionic ones.", "Coordinates of k are in the reciprocal axes of the conventional cell.", "The remaining notes are on the crystal's structure and ground state.", "The gap in r²SCAN is typically 20 to 30% too narrow, by our tests."], "values": {"refractive_index_at_long_wavelengths": 2.73, "electronic_permittivity": 7.44, "refractive_index_at_589_nm": 2.99, "refractive_index_at_589_nm_by_polarisation": {"along a": 3.08, "along b": 2.9, "along c": 2.99}, "birefringence_at_long_wavelengths": 0.11, "birefringence_at_589_nm": 0.181, "abbe_number": null, "onset_of_direct_absorption_at_1_per_μm_eV": 2.36, "onset_above_band_gap_eV": 0.38, "onset_of_direct_absorption_at_10_per_μm_eV": 2.93, "direct_absorption_at_589_nm_per_μm": 0, "efficiency_of_an_ideal_solar_cell_0.5_μm_thick_by_direct_absorption_percent": 12.0}, "structure": {"cell": {"a": 3.741, "b": 14.45, "c": 5.405}, "sites": [["Y", "4b", 0.25, 0.1676, 0], ["Mo", "4b", 0.25, 0.4114, 0.0508], ["N", "4b", 0.25, 0.0551, 0.6482], ["N", "4b", 0.25, 0.3028, 0.2301], ["N", "4b", 0.25, 0.3852, 0.7298]], "relaxed_in": "r²SCAN", "starting_structure": "a calculated one from the Alexandria database"}, "ground_state": {"method": "r²SCAN", "program": "dft", "energy_above_hull_meV_per_atom": 34, "magnetic_order": "none"}, "notes_on_the_results": {"notes": ["Every transition is moved up by 0.71 eV, which makes the least direct gap 2.31 eV, as in HSE06. The band gap in HSE06 is 1.98 eV, and without phonons nothing is absorbed between the two.", "The transition across r²SCAN's least direct gap, at the zone-boundary point k = (0, 1, 0), is weak: its Kane energy 2|p|²/m is 0.48 eV, as a mean over polarisations (1.4 along a, 0.00 along b and 0.00 along c). The first transition at that point whose mean Kane energy is 1 eV or more lies 1.08 eV higher.", "Some polarisation reaches 1 per μm at 2.32 eV, and at 2.75 eV all of them do, a spread of 0.43 eV. By axis, it is first reached at 2.32 eV along a, 2.75 eV along b and 2.66 eV along c.", "Up to 9 eV, the mean ε₂, smoothed by 0.1 eV, has peaks of 6.5 at 3.9 eV, 8.9 at 4.5 eV, 9.9 at 5.4 eV and 8.6 at 6.2 eV.", "The mean index rises by 0.2984 from 656 to 486 nm, for an Abbe number of 6.7, which doesn't count, since the crystal absorbs at or near those wavelengths.", "Sunlight (AM1.5G) offers 15.1 mA/cm² above the band gap of 1.98 eV, of which a film 500 nm thick on a mirror, with no reflection at its front, absorbs 7.8 by direct transitions. With only the radiative loss of a perfect absorber with that gap, a film's efficiency would be 12.0%. With so indirect a gap a real film also absorbs with a phonon's help, as silicon does, and could be far more efficient.", "The remaining notes are on the crystal's structure and ground state.", "The crystal lies 34 meV per atom above another structure of this formula, one from the Materials Project in space group C2/c."]}, "run_times": {"this_property": ["HSE06 single point with band energies (10 atoms, 96 k-points, bands at 1 k-point): 18 s on 16 vCPUs (AMD EPYC).", "r²SCAN single point with independent-particle optics, 2 runs (10 atoms, 120 k-points): 23 s (1 k-point for the optics, 36 empty bands) and 3.7 min (52 empty bands, k·p interpolation between the k-points) on 4 vCPUs (AMD EPYC).", "Together these used 21 vCPU-minutes."]}}